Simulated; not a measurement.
{"formula": "TeO2", "space_group": "Pnma", "property": "spin–orbit splittings at the band edges", "method": {"name": "r²SCAN with spin–orbit coupling", "program": "dft", "known_error": "In our tests on 11 semiconductors with no atom heavier than tellurium, r²SCAN's split-off energies were typically 5% under the measured ones (in Carrier and Wei, arXiv:cond-mat/0403409), while its gaps are usually too narrow, and its spin splittings have had only one test against measurement (Sakano et al., arXiv:1205.3005)."}, "notes": ["The bands, and so the gap, were made self-consistent with spin–orbit coupling, with no atom moved.", "The crystal has an inversion, which with time reversal keeps every level twofold, so no band's spins are split.", "Coordinates of k are in the reciprocal axes of the conventional cell.", "The remaining notes are on the crystal's structure and ground state.", "The gap in r²SCAN+rVV10 is typically 20 to 30% too narrow, by our tests."], "values": {"r²SCAN_gap_without_the_coupling_eV": 3.4, "r²SCAN_gap_with_the_coupling_eV": 3.36, "valence_top_at": "near k = (0.42, 0.42, 0)", "conduction_bottom_at": "near k = (0, 0.32, 0)", "valence_spin_splitting_meV": 0, "valence_spin_splitting_coefficient_α_eV_Å": 0, "conduction_spin_splitting_meV": 0, "conduction_spin_splitting_coefficient_α_eV_Å": 0}, "measured": ["Measured on TeO2 (amorphous): optical gap 3.37 eV.", "Measured on TeO2 (amorphous): optical gap 3.79 eV (UV optical absorption).", "Measured on TeO2 (α, P41212): optical gap 3.75 eV."], "structure": {"cell": {"a": 5.367, "b": 3.901, "c": 8.111}, "sites": [["Te", "4c", 0.2408, 0.25, 0.0697], ["O", "4c", 0.3827, 0.25, 0.5123], ["O", "4c", 0.4177, 0.25, 0.875]], "relaxed_in": "r²SCAN+rVV10", "starting_structure": "a calculated one from the Alexandria database"}, "ground_state": {"method": "r²SCAN+rVV10", "program": "dft", "energy_above_hull_meV_per_atom": 69, "magnetic_order": "none"}, "notes_on_the_results": {"notes": ["Without the coupling, neither edge is a threefold level that lies clear of the other bands, so no split-off energy is given.", "The remaining notes are on the crystal's structure and ground state.", "The crystal lies 69 meV per atom above another structure of this formula, a measured one (COD 1530871) in space group P4_32_12, whose strongest bonds, judged by their lengths, form a three-dimensional network."]}, "run_times": {"this_property": ["r²SCAN single point, 2 runs (12 atoms): 7 s (48 k-points) and 13 s (210 k-points) on 4 vCPUs (AMD EPYC).", "r²SCAN single point with band energies, 3 runs (12 atoms, 48 k-points): from 11 s (bands at 30 k-points) to 18 s (bands at 89 k-points) on 4 vCPUs (AMD EPYC), summing to 44 s.", "r²SCAN+SOC single point with band energies (12 atoms, 48 k-points, with a search for the band edges over many further k-points): 9 s on 16 vCPUs (AMD EPYC).", "Together these used 6.7 vCPU-minutes."]}}